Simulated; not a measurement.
{"formula": "CsTlFeBr4", "space_group": "P2_1/m", "property": "magnetic ground state among collinear orders", "method": {"name": "r²SCAN+U+rVV10 (U = 2.5 eV on Fe)", "program": "dft", "known_error": "On oxides and halides with a U in our tests, it told rightly whether a magnet has a net moment or is an antiferromagnet in 158 of 184, missed measured ordered moments by 0.3 μB on average, and gave an order to 10 of 11 that really have none. Its competing phases and elements may have used any of our builds. Put on one zero, their energies agreed within 0.13 meV per atom in nine of ten, but about one magnetic run in fifty ended in another state."}, "notes": ["The moments are spins alone, and a site's is that within a sphere whose radius is about 0.4 of its atom's shortest bond.", "A label such as Br1 counts that element's sites, in the structure's order.", "The values with spin–orbit coupling rest on a further run, with no atom moved and the spins started along c. All the others leave it out.", "In our tests on five chlorides and bromides, the gap in r²SCAN with a U was up to 1.5 eV too narrow."], "caution": "Some of these results are doubtful; see the notes after them.", "structure": {"cell": {"a": 6.782, "b": 7.436, "c": 10.322, "beta": 112.11}, "sites": [["Cs", "2e", 0.1701, 0.25, 0.4042], ["Tl", "2e", 0.3149, 0.25, 0.9742], ["Fe", "2e", 0.6767, 0.25, 0.7873], ["Br", "2e", 0.8781, 0.25, 0.042], ["Br", "2e", 0.9114, 0.25, 0.6584], ["Br", "4f", 0.4412, 0.5115, 0.729]], "relaxed_in": "r²SCAN+U+rVV10 (U = 2.5 eV on Fe)", "starting_structure": "a calculated one from the Alexandria database"}, "values": {"magnetic_order": "antiferromagnetic", "kind_of_order_is_decided_in_this_method": true, "net_moment_μB_per_formula_unit": 0.0, "site_moments_μB": {"Fe": [3.52, -3.52], "Br1": [0.03, -0.03], "Br2": [0.04, -0.04], "Br3": [0.04, -0.04]}, "with_spin_orbit": {"sizes_of_spin_moments_μB": {"Fe": 3.52}}, "without_it_on_the_same_k_points": {"sizes_of_spin_moments_μB": {"Fe": 3.52}}, "list_of_orders": [{"order": "the ground state's order (spins opposed in half of the Fe–Fe pairs at 6.15 Å, half at 6.64 Å and all at 6.78 Å)", "energy_meV_per_magnetic_atom": -1.9}, {"order": "spins opposed in half of the Fe–Fe pairs at 6.15 Å, half at 6.64 Å and none at 6.78 Å", "energy_meV_per_magnetic_atom": -1.4}, {"order": "spins opposed in none of the Fe–Fe pairs at 6.15 Å, all at 6.64 Å and all at 6.78 Å", "energy_meV_per_magnetic_atom": -0.9}, {"order": "spins opposed in none of the Fe–Fe pairs at 6.15 Å, none at 6.64 Å and all at 6.78 Å", "energy_meV_per_magnetic_atom": -0.8}, {"order": "spins opposed in all of the Fe–Fe pairs at 6.15 Å, all at 6.64 Å and all at 6.78 Å", "energy_meV_per_magnetic_atom": -0.7}, {"order": "parallel spins", "energy_meV_per_magnetic_atom": 0}]}, "ground_state": {"method": "r²SCAN+U+rVV10", "program": "dft", "energy_above_hull_meV_per_atom": 39}, "notes_on_the_results": {"notes": ["By their coarse meshes of k-points, the list's energies can be several meV off.", "Spins are opposed in half of the Fe–Fe pairs at 6.15 Å and in half at 6.64 Å. The spins form (111) layers 1.6 to 2.2 Å apart, two up and two down. With its spins parallel, the net moment is 4.00 μB per formula unit, which counts the spin outside the spheres too.", "This is the lowest state found from 16 collinear starts. The list's distances and energies, per Fe, are from rougher runs with fewer k-points, on the structure relaxed from parallel spins. With the full k-points, and relaxed only where that promised a gain, this state lies 1.9 meV per Fe below parallel spins. Relaxing this order promised next to no gain, so its structure is the one to which the parallel start relaxed. The list leaves out further states, from −0.6 up.", "The electrons with a U may settle in several states, and this is the lowest that a search found in this cell. A run that starts from free atoms' orbitals, with high parallel spins, ends instead in another insulating state. That lies 4 meV per atom above the lowest state that a search of the orbitals finds, with both on a starting guess that a learned potential had relaxed and DFT hadn't."]}}